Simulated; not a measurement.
{"formula": "W4Cr3", "space_group": "P6/mmm", "property": "optical response and colour of a metal", "method": {"name": "r²SCAN", "program": "dft", "known_error": "In our tests on 21 metals, its reflectance near 633 nm missed the measured one by 4 percentage points in the median, but by 19 to 28 in copper, TiN and AuAl₂, and in an earlier test by 38 in VN."}, "notes": ["The spectrum is that of independent particles, without local fields or spin–orbit coupling. The free electrons' damping isn't calculated, but taken as 0.1 eV. The transitions between bands are smeared by 0.1 eV, and their lifetimes, which would smooth peaks and dips, are left out.", "A reflectance is a flat surface's at normal incidence, and the colour is that of its mirror reflection in daylight. They and ε are means over polarisations. The film is free-standing and has that mean ε, and the sunlight is AM1.5G. The sphere is far smaller than the wavelength, and a value for a range is a mean over photon energy.", "The lowest plasmon is taken as the first energy at which ε₁ rises through zero with an ε₂ under 2, or under 5 if that zero is sharp. The strongest peak of energy loss can lie far higher. Over 8 eV ε₁ often grazes zero, so the plasmon can be many eV wide, and another zero could have counted. Its energy hasn't been tested against measurement.", "The remaining notes are on the crystal's structure and ground state.", "r²SCAN puts the magnetic metals Cr, Fe and Co too low in energy beside many of their compounds, so one that has been made can seem unstable, most of all where that element is among its competing phases."], "caution": "The crystal's structure or ground state is in some doubt; see the notes after the results.", "values": {"unscreened_plasma_energy_of_free_electrons_eV": 4.46, "least_unscreened_plasma_energy_over_polarisations_eV": 4.26, "polarisation_of_plasmon_and_onset": "along c", "lowest_plasmon_eV": 11.0, "interband_onset_eV": null, "reflectance_percent": {"450 nm": 59, "550 nm": 59, "633 nm": 59, "650 nm": 60}, "permittivity_at_633_nm": {"ε1": 1.9, "ε2": 30}, "interband_ε2": {"0.5 eV": 90, "0.75 eV": 60, "1 eV": 54, "1.25 eV": 48, "1.5 eV": 34, "2 eV": 29, "3 eV": 27, "5 eV": 14}, "colour_CIELAB": {"L*": 81, "a*": -1, "b*": 0, "C*": 1}, "sunlight_absorbed_by_an_opaque_piece_percent": 36, "daylight_through_a_10_nm_film_percent": 13, "width_of_hyperbolic_range_eV": 0.0, "absorption_of_a_small_sphere_in_water_um2_per_um3": {"400 to 700 nm": 8.8, "700 to 1350 nm": 3.5}, "mean_interband_ε2_from_800_to_2500_nm": 54}, "structure": {"cell": {"a": 4.79, "c": 4.962}, "sites": [["W", "2c", "1/3", "2/3", 0], ["W", "2e", 0, 0, 0.2482], ["Cr", "3g", 0.5, 0, 0.5]], "relaxed_in": "r²SCAN", "starting_structure": "a calculated one from the Alexandria database"}, "ground_state": {"method": "r²SCAN", "program": "dft", "energy_above_hull_meV_per_atom": 214, "magnetic_order": "none"}, "notes_on_the_results": {"notes": ["The free electrons' plasma energy is 4.46 eV (4.3 across c and 4.8 along c). The plasmon is given for light polarised along c, where the crystal conducts best. That polarisation's ε₁ first rises through zero at 0.83 eV, but with an ε₂ of 52 that is too damped to count as a plasmon. The lowest zero that is sharp, or has little loss, is the plasmon at 11.00 eV.", "For light polarised along c, the ε₂ of the transitions between bands is already over 1 at 0.3 eV, the lowest energy that is looked at, so no onset is given. A clear window, in which it stays under 1 just above the plasmon, is looked for only where the plasmon lies under 5 eV.", "The absorption of a small sphere of it in water has no strong, clear peak between 0.5 and 5 eV, but rises to 39 μm² per μm³ by 5 eV. The sphere's plasmon needs ε₁ near −3.5 and a small ε₂.", "From 0.83 eV to 1.31 eV, ε₁ is negative for one polarisation and positive for another, and that is the widest of several such stretches. But to count as hyperbolic it has to be larger in size than ε₂ in both, and no such range is 0.05 eV wide. Within that stretch it comes nearest at 1.16 eV, where ε is −10 + 47i across c and 19 + 55i along c.", "The remaining notes are on the crystal's structure and ground state.", "Spin–orbit coupling takes the ground state's density of states at the Fermi level from 1.08 to 0.65 per eV per atom. So large a change may come from a sharp peak, and is then unreliable."]}, "run_times": {"this_property": ["r²SCAN single point with independent-particle optics (7 atoms, 9×9×9 k-mesh, 116 bands, k·p interpolation between the k-points): 76 s on 4 vCPUs (AMD EPYC)."]}}